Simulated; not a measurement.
{"formula": "Ti2VC2", "space_group": "Cmcm", "property": "electric field gradients and quadrupole couplings", "method": {"name": "r²SCAN", "program": "dft", "known_error": "In our tests on 74 crystals, none a known magnet or with a U, 83 quadrupole couplings lay typically 10% from the measured ones, but small ones can be far off, and in four salts with nearly degenerate d orbitals Fe's Mössbauer splittings were mostly 1.6 to 3 times too large."}, "notes": ["The gradients are for atoms at rest. Vzz is the tensor's principal value of largest size. A coupling is the size of eQVzz/h, for the isotope's tabulated quadrupole moment Q (Stone, IAEA, INDC(NDS)-0833, 2021). A site's number counts its element's sites in the structure's order.", "The gradients are those of the magnetic state, whose order, uneven filling of the orbitals or slight distortion can give a site a gradient or an asymmetry that the structure's symmetry forbids. Where it makes a site's atoms differ, the largest is given. An NQR line leaves out the hyperfine field of that order, which would split it."], "caution": "Some of these results are doubtful; see the notes after them.", "structure": {"cell": {"a": 3.014, "b": 9.832, "c": 7.249}, "sites": [["Ti", "8f", 0, 0.3587, 0.0676], ["V", "4c", 0, 0.0855, 0.25], ["C", "4a", 0, 0, 0], ["C", "4c", 0, 0.7268, 0.25]], "relaxed_in": "r²SCAN", "starting_structure": "a calculated one from the Alexandria database"}, "values": {"sites": {"Ti": {"Vzz_1e21_V_per_m2": 3.42, "asymmetry": 0.08, "isotope": "49Ti", "quadrupole_coupling_size_MHz": 20.4, "highest_NQR_line_MHz": 4.37}, "V": {"Vzz_1e21_V_per_m2": -4.55, "asymmetry": 0.38, "Vzz_axis": "along c", "isotope": "51V", "quadrupole_coupling_size_MHz": 5.72, "highest_NQR_line_MHz": 1.21}, "C1": {"Vzz_1e21_V_per_m2": 0.48, "asymmetry": 1.0}, "C2": {"Vzz_1e21_V_per_m2": 1.09, "asymmetry": 0.48}}}, "ground_state": {"method": "r²SCAN", "program": "dft", "energy_above_hull_meV_per_atom": 115, "magnetic_order": "antiferromagnetic", "kind_of_order_is_decided_in_this_method": false}, "notes_on_the_results": {"notes": ["By Löwdin's projections, V's d orbitals hold 3.83 electrons, and dxy + dx²−y² − (dxz + dyz)/2 − dz² is −0.06, with z along the axis of Vzz. These counts move charge from anions to cations, so they compare only between sites with like neighbours, and to about 0.03 electron. A positive imbalance makes Vzz more positive, but uneven p orbitals, which aren't counted, often outweigh it.", "At Ti, C1 and C2, a coarser mesh of k-points may change the gradient by up to a quarter, or by 0.04 × 10²¹ V/m² where it is small.", "Where the asymmetry is near 1, Vzz's sign and axis say little.", "The remaining notes are on the crystal's structure and ground state.", "The magnetic order is undecided, since the lowest states are too close to rank with confidence. Only some starts reach its moments, and DFT often gives such a metal moments that the real one lacks, so this one's may not be real."]}, "run_times": {"this_property": ["r²SCAN single point with electric field gradients, 2 runs (20 atoms, spin-polarised): 31 s (440 k-points) and 50 s (900 k-points) on 16 vCPUs (AMD EPYC).", "r²SCAN single point (20 atoms, 432 k-points, spin-polarised): 39 s on 16 vCPUs (AMD EPYC).", "Together these used 32 vCPU-minutes."]}}